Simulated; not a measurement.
{"formula": "YAgSi", "space_group": "Pnma", "property": "Bader charges", "method": {"name": "r²SCAN, with Bader's analysis of the density", "program": "our DFT code", "known_error": "In our tests on over 100 crystals, our DFT code's and VASP's mean charges of an element differed by 0.01 e in the median, and by about 0.3 e at most, in perchlorates, where our DFT code's match a calculation with all the electrons."}, "notes": ["A Bader charge is not an oxidation state: in a salt it's usually smaller, and in an alloy it also counts how the atoms share the space.", "Our own script averages the atoms' charges, and gives any maximum of the density on a bond between two like atoms of a non-metal or metalloid to those atoms.", "Electrons between the atoms, as in an electride, count as an atom's unless the density has a maximum there."], "values": {"mean_charges_e": {"Y": 1.68, "Ag": -0.54, "Si": -1.13}, "mean_basin_volumes_Å3": {"Y": 15.7, "Ag": 21.0, "Si": 23.5}}, "structure": {"cell": {"a": 7.133, "b": 4.213, "c": 8.01}, "sites": [["Y", "4c", 0.0223, 0.25, 0.1867], ["Ag", "4c", 0.1474, 0.25, 0.5606], ["Si", "4c", 0.2573, 0.25, 0.8803]], "relaxed_in": "r²SCAN", "starting_structure": "a calculated one from the Open Quantum Materials Database"}, "ground_state": {"method": "r²SCAN", "program": "our DFT code", "energy_above_hull_meV_per_atom": 16, "magnetic_order": "none"}, "notes_on_the_results": {"notes": ["The remaining notes are on the crystal's structure and ground state.", "The crystal lies 16 meV per atom above another structure of this formula, one from the Materials Project in space group P-62m."]}, "run_times": {"this_property": ["Our DFT code, r²SCAN single point with Bader charges (12 atoms, 360 k-points): 67 s on 4 vCPUs (Intel Xeon)."]}}